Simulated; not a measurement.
{"formula": "CaLaY2Ru", "space_group": "P4/mmm", "property": "Bader charges", "method": {"name": "r²SCAN, with Bader's analysis of the density", "program": "our DFT code", "known_error": "In our tests on over 100 crystals, our DFT code's and VASP's mean charges of an element differed by 0.01 e in the median, and by about 0.3 e at most, in perchlorates, where our DFT code's match a calculation with all the electrons."}, "notes": ["A Bader charge is not an oxidation state: in a salt it's usually smaller, and in an alloy it also counts how the atoms share the space.", "Our own script averages the atoms' charges, and gives any maximum of the density on a bond between two like atoms of a non-metal or metalloid to those atoms.", "Electrons between the atoms, as in an electride, count as an atom's unless the density has a maximum there."], "structure": {"cell": {"a": 5.517, "c": 5.525}, "sites": [["Ca", "1a", 0, 0, 0], ["La", "1c", 0.5, 0.5, 0], ["Y", "2e", 0, 0.5, 0.5], ["Ru", "1d", 0.5, 0.5, 0.5]], "relaxed_in": "r²SCAN", "starting_structure": "a calculated one from the Alexandria database"}, "values": {"mean_charges_e": {"Ca": 1.0, "La": 0.74, "Y": 0.63, "Ru": -2.99}, "mean_basin_volumes_Å3": {"Ca": 22.7, "La": 33.1, "Y": 33.5, "Ru": 45.2}}, "ground_state": {"method": "r²SCAN", "program": "our DFT code", "energy_above_hull_meV_per_atom": 75, "magnetic_order": "none"}, "run_times": {"this_property": ["Our DFT code, r²SCAN single point with Bader charges (5 atoms, 588 k-points): 32 s on 4 vCPUs (Intel Xeon)."]}}